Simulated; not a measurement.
{"formula": "Rb2CuMgCl5", "space_group": "Cmc2_1", "property": "orbital make-up of the electronic states", "method": {"name": "r²SCAN+rVV10, with Löwdin's projections of the states", "program": "our DFT code", "known_error": "In our tests on 61 crystals, our DFT code and VASP agreed within 0.05 eV on a centre and 1 point on a share nine times in ten, but another choice of orbitals often changes a share by 10 to 60% of itself, and typically moves a centre by 0.1 eV, or by 0.3 for an early metal's d and 0.7 for a metal's p."}, "notes": ["Our DFT code projects the states on free atoms' orbitals, made orthogonal by Löwdin's method, and our own script averages over energy, so counts and shares are approximate.", "A shell's centre is the mean energy of the middle 80% of its filled states, over all its element's atoms, and its marks are the means around their 10% and 90% points. Its count includes its share of the bonds, so a formally empty shell has one too.", "Energies are from the valence-band top, and states are counted down to −12 eV, or −17 for Rb 4p and Cl 3p. A shell may have gaps between its marks, so its centre is a mean and needn't be a level. Weight in a distant band can pull a mark far out, and the centre too.", "The shares of the highest filled and the lowest empty state are means over any states that are degenerate with them. Those within 0.3 eV can differ, since a flatter band nearby can outweigh that state.", "These states are calculated without spin–orbit coupling, which would split Rb 4p.", "The remaining notes are on the crystal's structure and ground state.", "r²SCAN binds monovalent Cu in halides too weakly against divalent Cu and the metal, by 0.3 to 0.5 eV for each Cu atom in our tests against measurement. So it makes the real CuCl, CuBr and CuI unstable, and halides with less Cu too stable.", "r²SCAN+rVV10 puts Cu's and Ag's filled d levels too high, so such a compound's gap is typically 1 to 2 eV too narrow, and can close."], "caution": "Some of these results are doubtful; see the notes after them.", "structure": {"cell": {"a": 3.898, "b": 18.761, "c": 12.812}, "sites": [["Rb", "4a", 0, 0.1168, 0], ["Rb", "4a", 0, 0.1292, 0.3825], ["Cu", "4a", 0, 0.4423, 0.2469], ["Mg", "4a", 0, 0.2075, 0.6769], ["Cl", "4a", 0, 0.0729, 0.6548], ["Cl", "4a", 0, 0.2887, 0.0475], ["Cl", "4a", 0, 0.3053, 0.3103], ["Cl", "4a", 0, 0.3362, 0.6896], ["Cl", "4a", 0, 0.4975, 0.3996]], "relaxed_in": "r²SCAN+rVV10", "starting_structure": "a calculated one from the Alexandria database"}, "values": {"filled_shells": {"Rb 4p": {"electrons_per_atom": 6.0, "centre_eV": -11.02, "lower_mark_eV": -11.2, "upper_mark_eV": -10.8}, "Cu 3d": {"electrons_per_atom": 9.9, "centre_eV": -0.8, "lower_mark_eV": -2.7, "upper_mark_eV": -0.3}, "Cl 3p": {"electrons_per_atom": 5.7, "centre_eV": -4.07, "lower_mark_eV": -5.5, "upper_mark_eV": -3.0}}, "shares_within_0.3_eV_of_the_valence_band_top_percent": {"Cu 3d": 79, "Cl 3p": 19, "the rest": 2}, "shares_within_0.3_eV_of_the_conduction_band_bottom_percent": {"Cl 3p": 5, "Cu 3d": 1, "the rest": 93}, "shares_of_the_highest_filled_state_percent": {"Cu 3d": 77, "Cl 3p": 23, "the rest": 1}, "shares_of_the_lowest_empty_state_percent": {"Cl 3p": 3, "Cu 3d": 1, "the rest": 95}}, "ground_state": {"method": "r²SCAN+rVV10", "program": "our DFT code", "energy_above_hull_meV_per_atom": 43, "magnetic_order": "none"}, "notes_on_the_results": {"notes": ["The highest energy at which Rb 4p holds most of the states is −10.72 eV, and the next band begins 4.50 eV above that.", "The rest of the states lies in shells that aren't named, such as most elements' outer s, or in no orbital, as between the atoms. At the conduction-band bottom it is so large that the named shells are a poor description. Most metals' empty p shells aren't projected on, so their neighbours' counts and shares take in part of that weight."]}, "run_times": {"this_property": ["Our DFT code, r²SCAN+rVV10 single point with density of states (18 atoms, 147 k-points, 1,125-point k-mesh for the density of states): 3.7 min on 16 vCPUs (Intel Xeon)."]}}